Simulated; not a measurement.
{"formula": "Ti8IrSi2", "space_group": "C2/m", "property": "relaxed structure and formation energy", "method": {"name": "r²SCAN", "program": "dft", "known_error": "On alloys and other crystals with few anions or none in our tests, it missed measured formation enthalpies by 0.05 eV per atom and volumes by 1.5% on average. Its competing phases and elements may have used any of our builds. Put on one zero, their energies agreed within 0.13 meV per atom in nine of ten, but about one magnetic run in fifty ended in another state."}, "notes": ["A learned potential took the relaxation's first steps, and DFT finished it. No distortion of lower symmetry was looked for, except any that an order of spins or orbitals brings, so the crystal may be unstable against one.", "The values with spin–orbit coupling rest on a further run, with no atom moved. All the others leave it out.", "The hull is built from a list of measured and predicted phases of these elements, in the same method. Most of those were relaxed by a learned potential and then loosely by DFT, which in a few left the potential's cell as it was.", "In our tests the cohesive energies of 22 transition metals missed by 0.4 eV per atom on average, and a compound carries its elements' errors in proportion.", "The states at the Fermi level are averaged over about 0.1 eV.", "A label such as Ti1 counts that element's sites, in the structure's order.", "The formation energy is relative to ω-Ti (lower in r²SCAN than its usual form), fcc Ir and diamond Si.", "Our list of phases has no other structure of this formula, so none was compared."], "structure": {"cell": {"a": 14.57, "b": 3.968, "c": 6.664, "beta": 114.3}, "sites": [["Ti", "4i", 0.0865, 0, 0.4529], ["Ti", "4i", 0.1734, 0, 0.9198], ["Ti", "4i", 0.318, 0, 0.7271], ["Ti", "4i", 0.4658, 0, 0.2067], ["Ir", "2a", 0, 0, 0], ["Si", "4i", 0.3094, 0, 0.3281]], "relaxed_in": "r²SCAN", "before_relaxation": {"source": "a calculated one from the Alexandria database", "space_group": "C2/m", "cell": {"a": 14.556, "b": 3.993, "c": 6.691, "beta": 114.53}, "sites": [["Ti", "4i", 0.0864, 0, 0.4527], ["Ti", "4i", 0.1738, 0, 0.9189], ["Ti", "4i", 0.318, 0, 0.7265], ["Ti", "4i", 0.4654, 0, 0.2046], ["Ir", "2a", 0, 0, 0], ["Si", "4i", 0.3096, 0, 0.3284]]}}, "values": {"formation_energy_eV_per_atom": -0.511, "energy_above_hull_meV_per_atom": 102, "cohesive_energy_eV_per_atom": 5.41, "band_gap_eV": 0.0, "states_at_fermi_level_per_eV_per_atom": 0.95, "unenhanced_sommerfeld_coefficient_mJ_per_K2_per_mol_of_atoms": 2.25, "density_g_per_cm3": 5.97, "volume_Å3_per_atom": 15.96, "magnetic_order": "none", "formation_energy_with_spin_orbit_eV_per_atom": -0.513, "band_gap_with_spin_orbit_eV": 0.0, "states_at_fermi_level_with_spin_orbit_per_eV_per_atom": 0.94, "dimensions_of_bonding": 3, "is_polar": false, "nearest_neighbours_Å": {"Ti–Si": 2.56, "Ti–Ir": 2.58}, "neighbours": {"Ti1": "2 Si at 2.56 Å, 9 Ti at 2.71 to 3.33 Å and 1 Ir at 2.75 Å", "Ti2": "3 Si (1 at 2.63 and 2 at 2.66 Å), 8 Ti at 2.71 to 3.04 Å and 1 Ir at 2.79 Å [distorted cuboctahedron]", "Ti3": "3 Si (1 at 2.61 and 2 at 2.64 Å), 10 Ti at 2.88 to 3.48 Å and 2 Ir at 3.21 Å", "Ti4": "2 Ir at 2.58 Å, 9 Ti at 2.71 to 3.33 Å and 1 Si at 2.71 Å", "Ir": "12 Ti (8 at 2.58 to 2.79 and 4 at 3.21 Å)", "Si": "9 Ti at 2.56 to 2.71 Å"}, "shortest_distances_of_other_pairs_Å": {"Si–Si": 3.93, "Ir–Ir": 3.97}, "lowest_mixture_of_other_formulas": [{"formula": "Ti2Si", "space_group": "I4/mcm", "share_of_atoms": 0.545, "formation_energy_eV_per_atom": -0.714, "structure_is_by_analogy": true}, {"formula": "Ti3Ir", "space_group": "Pm-3n", "share_of_atoms": 0.364, "formation_energy_eV_per_atom": -0.614, "structure_is_from": "the Materials Project"}, {"formula": "Ti", "share_of_atoms": 0.091}], "energy_above_that_mixture_meV_per_atom": 102}, "notes_on_the_results": {"notes": ["No lower state came from starting with parallel or opposed spins. The first, coarse run had moments, which died in the relaxation."]}, "run_times": {"relaxation_and_ground_state": ["The learned potential PET-MAD, first guess at the structure, which DFT may not use (11 atoms): 11 s on 4 vCPUs (AMD EPYC).", "r²SCAN single point, 2 runs (11 atoms): 20 s (200 k-points, light settings) and 32 s (60 k-points, spin-polarised) on 4 vCPUs (Intel Xeon).", "r²SCAN single point, 19 runs (11 atoms): from 6 s to 32 s (both of those: 200 k-points, spin-polarised, light settings) on 16 vCPUs, summing to 5.7 min.", "r²SCAN relaxation, 2 runs (11 atoms, 240 k-points, spin-polarised, 7 steps): 28 to 93 s each on 16 vCPUs.", "r²SCAN single point with band energies (11 atoms, 240 k-points, bands at 372 k-points): 22 s on 16 vCPUs (AMD EPYC).", "r²SCAN single point with density of states (11 atoms, 135 k-points, 1,080-point k-mesh for the density of states): 7 s on 16 vCPUs (AMD EPYC).", "r²SCAN+SOC single point with density of states (11 atoms, 135 k-points, 1,080-point k-mesh for the density of states): 26 s on 16 vCPUs (AMD EPYC).", "Together these used 2.4 vCPU-hours."]}}